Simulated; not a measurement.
{"formula": "Pr5GeSi2", "space_group": "I4/mcm", "property": "electric field gradients and quadrupole couplings", "method": {"name": "r²SCAN", "program": "our DFT code", "known_error": "In our tests on 74 crystals, none a known magnet or with a U, 83 quadrupole couplings lay typically 10% from the measured ones, but small ones can be far off, and in four salts with nearly degenerate d orbitals Fe's Mössbauer splittings were mostly 1.6 to 3 times too large."}, "notes": ["The gradients are for atoms at rest. Vzz is the tensor's principal value of largest size. A coupling is the size of eQVzz/h, for the isotope's tabulated quadrupole moment Q (Stone, IAEA, INDC(NDS)-0833, 2021). A site's number counts its element's sites in the structure's order.", "The gradients are those of the magnetic state, whose order, uneven filling of the orbitals or slight distortion can give a site a gradient or an asymmetry that the structure's symmetry forbids. Where it makes a site's atoms differ, the largest is given. An NQR line leaves out the hyperfine field of that order, which would split it.", "In our tests on five metals of lanthanides with 4f in the core, each relaxed in both codes, our DFT code's and VASP's gradients at atoms other than the lanthanide and Pt differed by up to a quarter, and small ones and their asymmetries by more.", "Any hyperfine field from the 4f moments of Pr is left out.", "The remaining notes are on the crystal's structure and ground state.", "Pr is calculated as trivalent, with its 4f electrons held in the core, so their moment and levels are left out. Its PAW file is pslibrary's, regenerated with an added f projector that was set by agreement with VASP.", "r²SCAN can give a metal moments that are too large, or that the real one lacks, and can choose the wrong order."], "caution": "Some of these results are doubtful; see the notes after them.", "structure": {"cell": {"a": 7.911, "c": 14.094}, "sites": [["Pr", "4c", 0, 0, 0], ["Pr", "16l", 0.1772, 0.6772, 0.1453], ["Ge", "4a", 0, 0, 0.25], ["Si", "8h", 0.3867, 0.8867, 0]], "relaxed_in": "r²SCAN", "starting_structure": "a calculated one from the Materials Project"}, "values": {"sites": {"Pr1": {"Vzz_1e21_V_per_m2": null}, "Pr2": {"Vzz_1e21_V_per_m2": null}, "Ge": {"Vzz_1e21_V_per_m2": 0.94, "asymmetry": 0.0, "Vzz_axis": "along c (towards a neighbouring Pr)", "isotope": "73Ge", "quadrupole_coupling_size_MHz": 4.47, "highest_NQR_line_MHz": 0.745}, "Si": {"Vzz_1e21_V_per_m2": 2.76, "asymmetry": 0.44}}}, "ground_state": {"method": "r²SCAN", "program": "our DFT code", "energy_above_hull_meV_per_atom": 1, "magnetic_order_without_4f_moments": "ferromagnetic"}, "notes_on_the_results": {"notes": ["In 10²¹ V/m², Vzz comes out as +15.0 (asymmetry 0.00) at Pr1 and +9.48 (asymmetry 0.26) at Pr2. That isn't given as a value, since the 4f electrons are frozen as a round shell, which leaves out their own gradient.", "By Löwdin's projections, Ge's p orbital along the axis of Vzz holds 1.09 electrons, and the two across it 1.08 each on average. These counts move charge from anions to cations, so they compare only between sites with like neighbours, and to about 0.03 electron. In our tests an imbalance of under 0.2 electron followed the gradient poorly.", "At Si, a coarser mesh of k-points may change the gradient by up to a quarter, or by 0.04 × 10²¹ V/m² where it is small."]}, "run_times": {"this_property": ["Our DFT code, r²SCAN single point with electric field gradients, 2 runs (16 atoms, spin-polarised): 56 s (200 k-points) and 89 s (432 k-points) on 16 vCPUs (AMD EPYC).", "Our DFT code, r²SCAN single point (16 atoms, 200 k-points, spin-polarised): 91 s on 16 vCPUs (AMD EPYC).", "Together these used 63 vCPU-minutes."]}}